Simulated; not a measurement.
{"formula": "BaSr2MgSi2O8", "space_group": "P-3m1", "property": "point defect", "of": {"defect": "La on Sr's site"}, "method": {"name": "HSE06 supercell at one k-point, with the atoms held where r²SCAN left them after a search in PBEsol, and corrected for its size", "program": "VASP 6.6.1, with our DFT code for the band gap and the permittivities, and pydefect 0.10.1 for the correction", "known_error": "Twenty donors' levels were 0.13 eV from measured ones on average, but the eight deeper than 0.1 eV were 0.3 off and the worst 1.2."}, "notes": ["Charges from +1 to −3 were calculated, in a supercell of 84 atoms whose images lie 9.5 Å apart. There, at one mean-value k-point, away from Γ, VASP relaxed 20 defect structures with PBEsol, and then, with r²SCAN, the best at each charge that the defect held. A relaxation stops, often at its first step in the second functional, once it is predicted to gain under 4 meV more in the first or 8 meV in the second, and that gain is counted. One that runs out of steps may have up to 50 meV left. The size correction (after Kumagai and Oba) uses a static permittivity of 9.8 to 18.4 by axis.", "VASP then ran HSE06 on five of the defect's structures and on the perfect cell, with the atoms held. Those are the states that were stable in r²SCAN or might become so, with any other spin that lay lowest in PBEsol but that neither of the two could hold, and the hybrid hasn't tested any other charge. The valence-band top is the perfect cell's highest level, moved by r²SCAN's step from its k-point to the true top, and the gap of 6.7 eV is HSE06's by our DFT code.", "Where La has a partly filled d or f shell, its levels are less sure, since its structures and spins come from semilocal functionals, and a hybrid too can misplace such a shell.", "The remaining notes are on the crystal's structure and ground state.", "The gap in r²SCAN is typically 20 to 30% too narrow, by our tests."], "caution": "Some of these results are doubtful; see the notes after them.", "values": {"host_band_gap_eV": 6.66, "stable_charges": null, "transition_levels": [{"charges": "+1/-1", "above_valence_band_eV": null, "below_conduction_band_eV": null}, {"charges": "-1/-2", "above_valence_band_eV": null, "below_conduction_band_eV": null}, {"charges": "-2/-3", "above_valence_band_eV": null, "below_conduction_band_eV": null}]}, "structure": {"cell": {"a": 5.495, "c": 7.02}, "sites": [["Ba", "1a", 0, 0, 0], ["Sr", "2d", "1/3", "2/3", 0.3381], ["Mg", "1b", 0, 0, 0.5], ["Si", "2d", "1/3", "2/3", 0.7706], ["O", "2d", "1/3", "2/3", 0.9988], ["O", "6i", 0.1751, 0.8249, 0.6771]], "relaxed_in": "r²SCAN", "starting_structure": "a calculated one from the Materials Project"}, "ground_state": {"method": "r²SCAN", "program": "our DFT code", "energy_above_hull_meV_per_atom": 0, "magnetic_order": "none"}, "notes_on_the_results": {"notes": ["The study in r²SCAN has these doubts. At a charge of 0 the electron settles on La, whose empty 4f levels r²SCAN puts too low, so that charge's energy and levels aren't settled. Whether a charge more negative than 0 is stable isn't known, since that turns on an energy that this method can't give. The hybrid ran only on its structures, so a level beside a charge of 0 isn't settled here either.", "As the Fermi level rises through the gap, the defect's charge seems to go from +1 to −1, then −2, then −3. (+1/−1) isn't settled: at a charge of 0, the study in r²SCAN, with self-interaction taken out, traps its electron, and the hybrid binds it less than that study does, and by under 0.6 eV if at all, on a structure from that study. Whatever that state's energy, the charges +1 and −1 cross 6.09 eV above the valence-band top and 0.57 eV below the conduction-band bottom, so the donor level is at least that deep. The charge of −1 may not be stable at all, since the state at a charge of 0 may lie lower. (−1/−2) isn't settled, and came out 6.10 eV above the valence-band top and 0.56 eV below the conduction-band bottom. (−2/−3) isn't settled, and came out 6.11 eV above the valence-band top and 0.55 eV below the conduction-band bottom.", "Counting from the valence-band top, the study from r²SCAN's energies, in the same gap, has (+1/0) at 4.65 eV; (0/−3) unsettled at 6.60 eV. That study's energy at a charge of 0 isn't plain r²SCAN's, whose self-interaction tends to spread a carrier. The trapped electron's energy is taken from its orbital, as calculated in the same structure without that carrier. Not all of that study's levels are settled.", "At a charge of +1, it has 10 O at 2.31 to 2.78 Å, where Sr had 10 O at 2.38 to 2.82 Å. At a charge of −1, it has 7 O at 2.35 to 2.80 Å, where Sr had 10 O at 2.38 to 2.82 Å (of which 3 O are now 2.99 to 3.27 Å away), and lies 0.4 Å off the site, and one O atom has moved 1.2 Å off its site. At a charge of −2, with one unpaired electron and 34% of the atoms' spin on one La, it has 7 O at 2.37 to 2.84 Å, where Sr had 10 O at 2.38 to 2.82 Å (of which 3 O are now 3.07 to 3.35 Å away), and lies 0.4 Å off the site, and one O atom has moved 1.4 Å off its site. At a charge of −3, it has 7 O at 2.28 to 2.91 Å, where Sr had 10 O at 2.38 to 2.82 Å (of which 3 O are now 3.23 to 3.58 Å away), and lies 0.6 Å off the site, and one O atom has moved 1.4 Å off its site.", "With self-interaction taken out, the study in r²SCAN traps an electron 2.01 eV from the conduction-band bottom, at a charge of 0. Methods can differ by half an eV or more on such a carrier, even on one structure.", "These further numbers aren't settled. A state at a charge of 0 isn't counted, since a carrier is bound less than in r²SCAN with its self-interaction taken out. If it is counted, then by HSE06's own states, at +1, 0, −1, −2 and −3, the metastable (+1/0) lies 0.20 eV below the conduction-band bottom.", "This La has its usual valence at a charge of +1, so at −1, −2 and −3 the last electrons may be trapped on the host's atoms beside it. Only the nearest neighbours are listed, so longer bonds may be left out.", "HSE06 often makes so wide a gap too narrow, by a few tenths of an eV or, in the widest, by over 2 eV, so levels may lie further from one edge or both than is given, and one just inside the true gap may be missed."]}, "run_times": {"this_property": ["Our DFT code, r²SCAN single point (14 atoms, 72 k-points): 6 s on 4 vCPUs (AMD EPYC).", "Our DFT code, HSE06 single point (14 atoms, 36 k-points): 16 s on 16 vCPUs (AMD EPYC).", "Our DFT code, r²SCAN single point with band energies (14 atoms, 108 k-points, bands at 4 k-points): 10 s on 4 vCPUs (AMD EPYC).", "Our DFT code, r²SCAN DFPT Γ-point phonons, permittivity and Born charges with their ground state (14 atoms, 72 k-points, further k-points of its own for the field's response): 21 s on 16 vCPUs (AMD EPYC).", "pydefect, finite-size charge corrections, 31 runs: 2 to 4 s each on 4 vCPUs, summing to 86 s.", "Its runs, timed or not, include those on the perfect crystal, and the semilocal search for the defect's structures."]}}